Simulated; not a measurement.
{"material": "amorphous Al₃O₃N", "defect": "Ge in place of Al", "method": "These results are calculated by density functional theory, in the hybrid HSE06 unless a key names another functional. The film is modelled by 6 periodic cells, with no surface, which were chosen from 12 for a low energy and a wide gap. First the learned potential PET-MAD-S 1.6 quenched them from the melt at about 60 K/ps, with springs to keep hot anions from pairing. r²SCAN then aged each by keeping whichever of over 100 local disturbances lowered it, and r²SCAN+rVV10 relaxed it to zero stress. Plain r²SCAN then relaxed its atoms once more. Each site is a random Al atom of a cell. The film only relaxes about the defect, and isn't melted or annealed with it, so an impurity that was there during growth may be bonded otherwise. Our plane-wave PAW DFT code relaxed each charge at fixed volume and spin, first in r²SCAN (500 eV) from distorted starts and from the neighbouring charges' structures, and then in HSE06 (450 eV) from the best of those, at the k-point (¼, ¼, ¼), with Γ too for the band edges. Spin–orbit coupling and zero-point motion are left out. Charged cells have Kumagai and Oba's correction, and vertical levels that of Gake et al., both in our own code, with the film's dielectric constants from perturbation theory in r²SCAN, at Γ in one to three of its cells.", "known_error": "In our tests, mostly on vacancies, H and main-group guests in oxides and nitrides, a site's thermodynamic level in HSE06 moved by 0.05 eV in VASP at the same structures (root mean square), by 0.2 in a cell four times as large, and by 0.2 with 60% more starts, which moved a mean of six sites by 0.1. Most hardly moved, and a few by 1 eV or more. Those starts moved HSE06's vertical levels by 0.4 eV, and formation energies in both HSE06 and r²SCAN by 0.2, apart from two sites in Si₃N₄. Where we compared them, HSE06's gaps of such cells lay from about 1.5 eV under measured ones (SiO₂ and AlN) to about 1 over (Nb₂O₅), so whether a level near an edge is in a real film's gap isn't settled.", "check_against_measurements": "We found no measured level of an identified defect in an amorphous nitride. In HSE06, eleven vertical levels in amorphous oxides were 0.9 eV from measured absorption, photoemission and detrapping energies (root mean square), which misses our bar of 0.6, though an absorption also has the attraction that these leave out. The error in a change was 1.2 eV, against 2.1 for predicting none. HSE06's thermodynamic levels in two silicate glasses failed against redox potentials in melts: under 80% of pairs were in order, and changes were worse than predicting none. A melt compensates each charge and these cells don't, and the errors follow the defect's charge, by about 1 eV for each unit.", "definitions": "A level is the Fermi level at which two relaxed charges are equal in energy, whatever barrier lies between them. A vertical level keeps the atoms of its first charge, and has no attraction between electron and hole. Each method's edges are its own highest filled and lowest empty levels of the same cell with nothing added. They can be tail states, and they and the film's own traps can lie on the miscoordinated atoms that a fast quench leaves. U is the level at which a charge gains an electron less that at which it loses one. It is given only at sites where every carrier is on or beside the defect, and the spin on the Ge changes in both steps with no bond between anions made or broken, so its mean needn't be the difference of the mean levels. A carrier counts as spread if under about half of it lies in a sphere of 15 atoms' volume. So small a cell can't hold a shallow, hydrogen-like state. A state with no unpaired electron is spin-restricted. Each method has its own state of each charge, which is the lowest that it found, except that one with a spread carrier has to be 0.7 eV lower to count, and one with a carrier trapped elsewhere 0.5 eV. Charges that weren't tried can be lower, as the film itself can trap further carriers. A bond is any contact within 0.45 Å of the covalent radii's sum that no third atom bridges at over 80°. Formation energies have the Fermi level at the method's own valence edge, and exchange atoms with Ge and fcc Al. They leave out what the glass itself gained, where undoing the defect shows a gain. If the Ge held all the change, its formal valence would be the charge plus 3. An atom's spin or share is that in its Voronoi cell.", "charges_tried": ["+1", "0", "−1"], "site": "3 of 6", "place_angstrom": [6.89, 4.05, 8.96], "bonds_of_the_Al_that_was_there_in_r2scan": "O at 1.74, O at 1.77, N at 1.85, N at 1.88 Å", "the_host_cells_atoms_by_number_of_bonds_in_r2scan": {"Al": {"4": 30, "5": 18}, "N": {"4": 16}, "O": {"2": 2, "3": 42, "4": 4}}, "structure_before_relaxing_made_from_the_r2scan_host": {"lattice_angstrom": [[10.847, -0.147, 0.051], [-0.147, 10.408, 0.004], [0.052, 0.003, 10.588]], "positions_angstrom": {"Al1": [5.86, 2.33, 2.82], "Al2": [1.14, 2.17, 2.41], "Al3": [4.69, 9.88, 2.21], "Al4": [3.04, 9.25, 5.79], "Al5": [9.18, 1.27, 5.56], "Al6": [9.52, 7.9, 7.76], "Al7": [4.68, 2.75, 0.03], "Al8": [5.92, 0.43, 5.23], "Al9": [10.06, 4.05, 5.0], "Al10": [2.42, 0.37, 0.4], "Al11": [1.99, 4.56, 0.81], "Al12": [1.47, 9.47, 2.86], "Al13": [9.42, 0.14, 8.49], "Al14": [7.47, 4.76, 3.58], "Al15": [8.58, 6.96, 5.3], "Al16": [4.9, 5.18, 2.05], "Al17": [5.64, 7.98, 4.81], "Al18": [2.44, 7.37, 8.73], "Al19": [6.34, 5.87, 6.72], "Al20": [0.89, 0.47, 5.05], "Al21": [10.2, 4.46, 2.13], "Al22": [5.68, 1.52, 8.08], "Al23": [4.37, 9.82, 9.83], "Al24": [8.96, 5.16, 7.71], "Al25": [10.89, 2.48, 7.29], "Al26": [6.15, 7.39, 1.9], "Al27": [7.28, 9.1, 10.59], "Al28": [8.81, 2.18, 2.23], "Al29": [2.03, 5.33, 3.52], "Al30": [9.88, 5.41, 10.22], "Al31": [7.65, 1.55, 0.05], "Al32": [7.11, 3.13, 5.82], "Al33": [10.86, 2.39, 10.4], "Al34": [1.05, 7.64, 5.66], "Al35": [4.49, 4.1, 4.77], "Al36": [3.51, 6.43, 6.39], "Al37": [8.67, 9.84, 3.88], "Al38": [9.2, 7.65, 2.17], "Al39": [1.35, 4.98, 6.85], "Al40": [6.47, 8.73, 7.71], "Al41": [3.14, 1.87, 6.47], "Al42": [3.14, 7.53, 0.86], "Al43": [1.42, 9.88, 8.01], "Al44": [0.61, 7.22, 1.1], "Al45": [10.03, 10.27, 1.04], "Al46": [3.24, 3.97, 8.44], "Al47": [5.34, 6.79, 9.55], "N48": [9.84, 6.17, 1.33], "N49": [2.04, 6.25, 1.81], "N50": [10.41, 4.31, 6.87], "N51": [2.11, 8.34, 7.2], "N52": [4.8, 6.65, 0.9], "N53": [2.94, 9.36, 1.62], "N54": [2.71, 5.7, 8.02], "N55": [0.28, 4.31, 0.18], "N56": [7.26, 4.31, 7.17], "N57": [1.93, 5.99, 5.39], "N58": [0.84, 1.2, 0.79], "N59": [6.37, 2.37, 9.6], "N60": [6.18, 3.52, 4.22], "N61": [-0.07, 8.85, 1.8], "N62": [8.71, -0.05, 10.26], "N63": [1.57, 9.09, 4.64], "O64": [4.05, 1.11, 0.27], "O65": [1.88, 3.29, 7.37], "O66": [5.08, 3.45, 1.61], "O67": [7.68, 0.53, 4.61], "O68": [6.18, 9.21, 5.92], "O69": [4.01, 10.74, 5.91], "O70": [8.46, 3.96, 2.39], "O71": [9.21, 0.36, 2.44], "O72": [1.53, 0.82, 3.41], "O73": [4.01, 7.81, 5.34], "O74": [1.78, 0.65, 6.67], "O75": [6.71, 6.66, 5.12], "O76": [5.5, 5.04, 9.3], "O77": [10.02, 6.49, 8.78], "O78": [7.69, 8.11, 1.38], "O79": [3.37, 2.87, 5.1], "O80": [7.11, 1.71, 1.76], "O81": [9.13, 1.43, 7.29], "O82": [5.59, 9.62, 0.63], "O83": [3.95, 8.03, 9.59], "O84": [6.5, 5.83, 2.6], "O85": [10.93, 1.62, 8.85], "O86": [5.53, 8.53, 3.12], "O87": [6.33, 1.68, 6.46], "O88": [3.89, 5.17, 3.5], "O89": [9.89, 10.2, 5.06], "O90": [8.23, 9.2, 7.74], "O91": [0.24, 4.96, 3.65], "O92": [4.14, 2.42, 7.94], "O93": [1.62, 7.53, 10.26], "O94": [5.42, 7.16, 7.59], "O95": [10.42, 2.67, 2.74], "O96": [10.18, 7.5, 6.08], "O97": [-0.25, 9.47, 8.3], "O98": [6.72, 7.94, 9.44], "O99": [3.24, 3.76, 10.23], "O100": [8.67, 2.87, 5.01], "O101": [8.14, 6.7, 7.09], "O102": [2.55, 10.19, 9.34], "O103": [8.51, 4.61, 9.43], "O104": [8.79, 5.36, 4.62], "O105": [0.13, 2.18, 5.47], "O106": [5.47, 10.18, 8.47], "O107": [4.74, 5.15, 6.16], "O108": [8.63, 8.07, 3.82], "O109": [5.2, 0.76, 3.4], "O110": [9.16, 2.33, 0.44], "O111": [2.15, 3.59, 2.28], "Ge112": [6.89, 4.05, 8.96]}}, "gap_in_hse06_ev": 4.9, "gap_in_r2scan_ev": 3.96, "levels": [{"charges": "+1/0", "above_valence_edge_in_hse06_ev": 4.13, "below_conduction_edge_in_hse06_ev": 0.77, "above_valence_edge_in_r2scan_ev": 3.27}, {"charges": "0/−1", "above_valence_edge_in_hse06_ev": 3.27, "below_conduction_edge_in_hse06_ev": 1.63, "above_valence_edge_in_r2scan_ev": 2.53}, {"charges": "+1/−1", "above_valence_edge_in_hse06_ev": 3.7, "below_conduction_edge_in_hse06_ev": 1.2, "above_valence_edge_in_r2scan_ev": 2.9}], "vertical_levels": [{"from_charge": "0", "to_charge": "+1", "above_valence_edge_in_hse06_ev": 1.53, "below_conduction_edge_in_hse06_ev": 3.37}, {"from_charge": "0", "to_charge": "−1", "above_valence_edge_in_hse06_ev": 4.87, "below_conduction_edge_in_hse06_ev": 0.03}, {"from_charge": "−1", "to_charge": "0", "above_valence_edge_in_hse06_ev": 1.63, "below_conduction_edge_in_hse06_ev": 3.27}], "u_by_charge_in_hse06_ev": {"0": -0.86}, "states_in_hse06": [{"charge": "+1", "unpaired_electrons": 0, "lowest_of_the_charges_tried_at_fermi_levels": "below 3.70 eV", "formation_energy_in_r2scan_ev": 1.66, "correction_included_in_hse06_ev": 0.3, "bonds_of_the_added_Ge": "O at 1.73, O at 1.78, N at 1.81, N at 1.84 Å", "unpaired_electrons_tried_in_either_method": [0], "starts": {"HSE06": 1, "r²SCAN": 7}, "largest_force_ev_per_angstrom": 0.025, "relaxed_positions_of_atoms_that_moved_over_0.15_angstrom": {"O76": [5.63, 5.05, 9.44]}}, {"charge": "0", "unpaired_electrons": 1, "carriers": "on or beside the defect", "formation_energy_in_r2scan_ev": 4.93, "bonds_of_the_added_Ge": "N at 1.90, N at 1.92, O at 1.93, O at 1.95 Å", "atoms_with_most_spin": [{"atom": "Ge112", "spin": 0.46}, {"atom": "O76", "spin": 0.16, "from_the_added_atom_angstrom": 2.0, "bonds": "Al at 1.86, Al at 1.92, Ge at 1.95 Å"}, {"atom": "O103", "spin": 0.15, "from_the_added_atom_angstrom": 1.9, "bonds": "Al at 1.78, Al at 1.83, Ge at 1.93 Å"}], "unpaired_electrons_tried_in_either_method": [1], "starts": {"HSE06": 1, "r²SCAN": 12}, "largest_force_ev_per_angstrom": 0.015, "relaxed_positions_of_atoms_that_moved_over_0.15_angstrom": {"Al46": [3.45, 4.13, 8.48], "O76": [5.1, 4.99, 9.01], "O103": [8.78, 4.37, 9.33], "Ge112": [6.87, 4.18, 9.11]}}, {"charge": "−1", "unpaired_electrons": 0, "carriers": "on or beside the defect", "lowest_of_the_charges_tried_at_fermi_levels": "above 3.70 eV", "formation_energy_in_r2scan_ev": 7.46, "correction_included_in_hse06_ev": 0.08, "bonds_of_the_added_Ge": "N at 2.02, N at 2.03, O at 2.08, O at 2.14 Å", "unpaired_electrons_tried_in_either_method": [0, 2], "starts": {"HSE06": 1, "r²SCAN": 19}, "largest_force_ev_per_angstrom": 0.043, "relaxed_positions_of_atoms_that_moved_over_0.15_angstrom": {"Al46": [3.45, 4.16, 8.5], "O76": [4.99, 5.01, 8.98], "O103": [9.07, 4.16, 9.22], "Ge112": [6.94, 4.34, 9.29]}}]}